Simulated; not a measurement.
{"formula": "Ba2Pb2YCu3O8", "space_group": "P222_1", "property": "refractive index and optical absorption", "method": {"name": "r²SCAN by independent particles, moved to HSE06's gap, without excitons, local fields, phonons or spin–orbit coupling", "program": "dft", "known_error": "We have no test on magnets, and in our tests on 54 other crystals with direct gaps over 1.2 eV, it missed the refractive index measured below the gap by 3% on average."}, "notes": ["Spin–orbit coupling, which is left out, narrows the band gap by an estimated 0.08 eV, and may move the onsets by as much.", "The onsets share the error of HSE06's gap. In our tests on nine magnetic oxides of copper, HSE06's gap was always wider than the measured one, by 1.4 eV on average.", "Coordinates of k are in the reciprocal axes of the conventional cell.", "The remaining notes are on the crystal's structure and ground state.", "r²SCAN binds monovalent Cu in oxides too weakly against divalent Cu and the metal, by about 0.1 eV for each Cu atom in our test against measurement. So it makes Cu₂O unstable against CuO and Cu, though the real one is stable.", "r²SCAN can choose the wrong magnetic order, or give one to a crystal that really has none."], "caution": "Some of these results are doubtful; see the notes after them.", "values": {"refractive_index_at_long_wavelengths": 2.37, "electronic_permittivity": 5.63, "refractive_index_at_589_nm": 2.65, "refractive_index_at_589_nm_by_polarisation": {"along a": 2.73, "along b": 2.47, "along c": 2.74}, "birefringence_at_long_wavelengths": 0.187, "birefringence_at_589_nm": 0.265, "abbe_number": null, "onset_of_direct_absorption_at_1_per_μm_eV": 2.07, "onset_above_band_gap_eV": 0.02, "onset_of_direct_absorption_at_10_per_μm_eV": 2.91, "direct_absorption_at_589_nm_per_μm": 1.8, "efficiency_of_an_ideal_solar_cell_0.5_μm_thick_by_direct_absorption_percent": 17.4}, "structure": {"cell": {"a": 5.436, "b": 16.364, "c": 5.49}, "sites": [["Ba", "4e", 0.2505, 0.2226, 0.0009], ["Pb", "4e", 0.2396, 0.3895, 0.4878], ["Y", "2a", 0.25, 0, 0], ["Cu", "2b", 0.2335, 0.5, 0], ["Cu", "4e", 0.2499, 0.0977, 0.5002], ["O", "2c", 0, 0.0876, 0.25], ["O", "2c", 0, 0.9128, 0.25], ["O", "2d", 0.5, 0.0876, 0.25], ["O", "2d", 0.5, 0.9129, 0.25], ["O", "4e", 0.2214, 0.3901, 0.067], ["O", "4e", 0.2486, 0.2561, 0.5027]], "relaxed_in": "r²SCAN", "starting_structure": "a calculated one from the Materials Project"}, "ground_state": {"method": "r²SCAN", "program": "dft", "energy_above_hull_meV_per_atom": 1, "magnetic_order": "antiferromagnetic"}, "notes_on_the_results": {"notes": ["Every transition is moved up by 1.65 eV, which makes the least direct gap 2.06 eV, as in HSE06. That is also its band gap, to within 0.02 eV.", "The transition across r²SCAN's least direct gap, at the zone-boundary point k = (0.5, 0.5, 0.5), is weak: its Kane energy 2|p|²/m is 0.05 eV, as a mean over polarisations (0.00 along a, 0.14 along b and 0.00 along c). Several states lie at each end, and the Kane energy is summed over those at one end. The first transition at that point whose mean Kane energy is 1 eV or more lies 2.19 eV higher.", "Some polarisation reaches 1 per μm at 2.06 eV, and at 2.60 eV all of them do, a spread of 0.54 eV. By axis, it is first reached at 2.60 eV along a, 2.06 eV along b and 2.19 eV along c. In between, the strongest absorption falls back to 1.5 per μm, at 2.60 eV.", "Up to 9 eV, the mean ε₂, smoothed by 0.1 eV, has peaks of 0.39 at 2.2 eV, 7.6 at 3.0 eV, 7.0 at 5.6 eV and 4.8 at 8.2 eV.", "Light of 589 nm lies above the direct gap, so the index there is the real part of a complex one, which we haven't tested and which can change fast with the wavelength. The mean index rises by 0.2267 from 656 to 486 nm, for an Abbe number of 7.3, which doesn't count, since the crystal absorbs at or near those wavelengths.", "Sunlight (AM1.5G) offers 13.6 mA/cm² above the band gap of 2.05 eV, of which a film 500 nm thick on a mirror, with no reflection at its front, absorbs 10.9. With only the radiative loss of a perfect absorber with that gap, a film's efficiency would be 17.4%. That is as uncertain as the absorption near the edge.", "The shift exceeds the gap that it corrects, so the strength of the absorption near the edge is uncertain. Where that absorption is strong, the index is uncertain too, even at long wavelengths. In a magnet one shift for all transitions is crude, and those within an ion's own shell, which colour many such crystals, are missing. If p, d or f levels of Pb form a band edge, spin–orbit coupling mixes them, which can brighten a weak or forbidden transition, though not one that parity forbids, and can shrink the spread between polarisations.", "The remaining notes are on the crystal's structure and ground state.", "The ground state's band edges weren't searched for again with spin–orbit coupling, so its gap with that may be too wide.", "Without a U, the gap in r²SCAN of a compound with moments on an open d shell can be several times too narrow."]}, "run_times": {"this_property": ["HSE06 single point with band energies (32 atoms, 18 k-points, bands at 7 k-points, spin-polarised): 1.7 min on 32 vCPUs (AMD EPYC).", "r²SCAN single point with independent-particle optics (32 atoms, 100 k-points, 50-point k-mesh for the optics, 296 bands, k·p interpolation between the k-points, spin-polarised): 3.0 min on 16 vCPUs (AMD EPYC).", "r²SCAN single point with independent-particle optics (32 atoms, 100 k-points, 1 k-point for the optics, 68 empty bands, spin-polarised): 3.3 min on 16 vCPUs (AMD EPYC).", "Together these used 2.6 vCPU-hours."]}}